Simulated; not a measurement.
{"material": "I4/mmm In(101) on P-4m2 AlInAs₂(112) [zincblende (110)]", "family": "metals on semiconductors and insulators", "design": {"substrate": "AlInAs2", "film": "In", "fit": 1}, "method": "One abrupt interface between two stoichiometric slabs in vacuum, at 0 K, with the film strained to the substrate. Indices are on the axes of each space group's standard setting. Each crystal was relaxed beforehand in r²SCAN+rVV10 in VASP. The learned potential PET-MAD ranked its faces and endings, and with D3 chose the arrangement, and but for magnetic metals and some other magnets set the film's thinning and inner displacements and each slab's far face, which DFT holds as they are. r²SCAN+rVV10 in our DFT code (PAW, 480 eV, dipole correction) relaxed up to 6 Å on each side of the interface, and the same atoms of each slab alone, for up to three pairs of endings. The values are those of the pair with the highest work of separation less the cost of its two cuts, which is the potential's less what the bare slabs gain in DFT. Band edges are those of the unstrained bulk crystals in HSE06, plus any spin–orbit shift from r²SCAN in VASP, lined up by the atoms' potentials in each slab's middle, and followed to the interface along any field there.", "check_against_measurements": {"summary": "The barriers were compared with published measurements on 249 pairs, whatever face was measured and with a pair's two barriers related by its measured gap, and were 0.45 eV off for electrons and 0.53 for holes (root mean square), with the largest misses on wide gaps. Their differences between two substrates under one metal beat predicting none, though for electrons only narrowly without the gaps of over 5 eV, but those between two metals on one substrate didn't: they were 0.44 eV off against 0.38, though 70% of those measured at 0.2 eV or more had the right sign. The works were compared with those of 62 pairs, mostly from liquid drops on ceramics or glass and then raised by 28% (the median by which the solid metals' calculated surface energies exceed their liquids' measured surface tensions), and were 0.76 J/m² too high on average, most of all on nitrides, SiC and diamond, and their differences were worse than predicting none (1.04 against 0.54 J/m²). The dipole is unchecked. Where two metals' barriers were calculated to differ by 0.65 eV or more, the measured difference was typically a third of that, so a ranking of metals is the calculation's, and may not hold in real contacts. The 25 electron barriers that were calculated at 0.6 eV or less, with 1.5 eV or more for holes, were 0.5 eV too low on average. About a fifth of the library was added after this comparison: most of its magnets, ordered alloys and semimetals, every crystal of over 24 atoms, and those with Pr, Nd or a noble gas. Eleven electron barriers with those metals, seven of them Cr's, were then 0.77 eV off, or 0.43 without Cr on BN, which was 2.2 eV too low. Three more were stopped unfinished.", "properties": {"electron barrier": {"bar": "missed, with an error in a change of substrate of 0.63 eV, against a bar of 0.40 and 1.31 for predicting no change", "least_change_taken_as_resolved": "0.65 eV"}, "hole barrier": {"bar": "missed, with an error in a change of substrate of 0.80 eV, against a bar of 0.40 and 1.71 for predicting no change", "least_change_taken_as_resolved": "0.8 eV"}}, "failed": {"a barrier's change between two metals on one substrate": "an error of 0.44 eV, against a bar of 0.40 and 0.38 for predicting no change", "work of separation": "an error in a change of 1.04 J/m², against a bar of 0.45 and 0.54 for predicting no change"}}, "warnings": ["AlInAs₂ is a small ordered cell, which stands for a crystal whose mixed atoms are usually disordered. Its gap and band edges may differ from a random one's by a few tenths of an eV.", "Nothing tests how far the two crystals would react in time, or whether this interface could be grown. Other faces, endings or oxygen contents can give very different values."], "caution": "Some of these results are doubtful; see the notes after them.", "substrate": {"formula": "AlInAs2", "space_group": "P-4m2", "face": "(112)", "cells_in_the_ending": 1, "outer_planes_before_relaxing": "AlInAs₂, AlInAs₂ at 2.2 Å", "on_the_relaxed_bare_face": "each element's outermost atom lies at a depth of 0.0 Å for As, 0.7 Å for In and 0.8 Å for Al", "hse06_gap_eV": 1.4, "r2scan_rvv10_gap_without_spin_orbit_coupling_eV": 1.22, "spin_orbit_coupling_included": true, "bare_ionisation_energy_eV": 5.35, "bare_electron_affinity_eV": 3.95}, "film": {"formula": "In", "space_group": "I4/mmm", "face": "(101)", "cells_in_the_ending": 1, "outer_planes_before_relaxing": "In, In at 2.7 Å", "note": "The lattice lengths are the unstrained crystal's, and the bare levels the strained film's.", "bare_work_function_eV": 3.97}, "fit": "10 cells of In(101) on 2 of AlInAs₂(112), with [10-1] along [1-10], in 97.3 Å² and 138 atoms; the film is strained by +1.6% and +0.5% in the plane and −1.6% along its normal", "values": {"electron_barrier_eV": 0.75, "hole_barrier_eV": 0.65, "work_of_separation_J_per_m2": 0.72, "shortest_distance_across_A": 2.7, "interface_dipole_eV": -0.73}, "standard_errors": {}, "definitions": {"electron_barrier_eV": "The substrate's conduction edge less the Fermi level.", "hole_barrier_eV": "The Fermi level less the substrate's valence edge.", "work_of_separation_J_per_m2": "The energy to part the interface into two relaxed slabs, with the film still strained.", "shortest_distance_across_A": "The shortest distance between an atom of the substrate and one of the film.", "interface_dipole_eV": "How far joining raises the film's levels against the substrate's, from where a common vacuum level puts them."}, "search": ["the learned potential PET-MAD, with D3's dispersion, relaxed 32 placings, and has a work of separation of 0.74 J/m² for this one", "AlInAs₂ ends, before relaxing and in one cell of its face, in AlInAs₂, AlInAs₂ at 2.2 Å", "AlInAs₂'s indices are on its ordered cell's axes, and its (112) is the (110) face of its parent zincblende"], "other_endings": [], "bonding": "shortest distance across 2.70 Å (In–As, the film's atom first); contacts within 1.17 times their covalent radii and 0.7 Å of both atoms' shortest: In–As 4.1 per nm² at 2.70–2.76 Å, In–Al 2.1 per nm² at 2.76–2.82 Å, In–In 3.1 per nm² at 2.87–3.14 Å", "structure": {"cell_A": [[5.855, 0.0, 0.0], [0.0, 16.621, 0.0], [0.0, 0.0, 48.0]], "symbols": "As In Al As As In Al As As In Al As As In Al As As In Al As As In Al As As In Al As As In Al As As In Al As As In Al As As In Al As As In Al As As In Al As As In Al As As In Al As As In Al As As In Al As As In Al As As In Al As As In Al As As In Al As As In Al As In In In In In In In In In In In In In In In In In In In In In In In In In In In In In In In In In In In In In In In In In In In In In In In In In In", "substrate_atoms": 88, "positions_from_the_learned_potential_A": [[4.31, 1.82, 6.82], [5.43, 4.05, 7.58], [5.42, 8.14, 7.62], [4.11, 6.2, 6.99], [1.46, 8.08, 9.14], [2.95, 1.93, 9.09], [2.93, 6.1, 9.15], [1.48, 4.1, 9.33], [4.37, 6.02, 11.18], [5.83, 8.2, 11.32], [5.84, 4.03, 11.31], [4.35, 2.05, 11.35], [1.46, 3.96, 13.28], [2.93, 6.12, 13.37], [2.93, 1.97, 13.37], [1.46, 8.29, 13.45], [4.39, 1.9, 15.35], [5.85, 4.06, 15.44], [0.0, 8.22, 15.44], [4.39, 6.23, 15.53], [1.46, 8.14, 17.43], [2.93, 2.0, 17.52], [2.93, 6.16, 17.52], [1.46, 4.17, 17.61], [4.39, 6.08, 19.51], [0.0, 8.25, 19.6], [5.85, 4.09, 19.6], [4.39, 2.11, 19.69], [1.46, 4.02, 21.59], [2.93, 6.19, 21.68], [2.93, 2.03, 21.68], [1.46, 0.04, 21.76], [4.36, 1.95, 23.68], [0.0, 4.09, 23.75], [5.83, 8.29, 23.72], [4.42, 6.28, 23.81], [1.44, 8.19, 25.7], [2.92, 2.02, 25.88], [2.9, 6.22, 25.72], [1.46, 4.22, 25.94], [4.21, 6.16, 27.78], [0.09, 16.51, 28.02], [5.73, 4.2, 27.83], [4.47, 2.09, 27.99], [4.31, 10.13, 6.82], [5.43, 12.36, 7.58], [5.42, 16.45, 7.62], [4.11, 14.51, 6.99], [1.46, 16.39, 9.14], [2.95, 10.24, 9.09], [2.93, 14.41, 9.15], [1.48, 12.41, 9.33], [4.37, 14.33, 11.18], [5.83, 16.51, 11.32], [5.84, 12.34, 11.31], [4.35, 10.36, 11.35], [1.46, 12.27, 13.28], [2.93, 14.44, 13.37], [2.93, 10.28, 13.37], [1.46, 16.6, 13.45], [4.39, 10.21, 15.35], [5.85, 12.37, 15.44], [0.0, 16.53, 15.44], [4.39, 14.54, 15.53], [1.46, 16.45, 17.43], [2.93, 10.31, 17.52], [2.93, 14.47, 17.52], [1.46, 12.48, 17.61], [4.39, 14.39, 19.51], [0.0, 16.56, 19.6], [5.85, 12.4, 19.6], [4.39, 10.42, 19.69], [1.46, 12.33, 21.59], [2.93, 14.5, 21.68], [2.93, 10.34, 21.68], [1.46, 8.35, 21.76], [4.38, 10.27, 23.66], [0.02, 12.43, 23.76], [5.84, 16.6, 23.75], [4.41, 14.59, 23.85], [1.42, 16.5, 25.76], [2.95, 10.33, 25.85], [2.92, 14.56, 25.82], [1.53, 12.54, 25.91], [4.28, 14.44, 27.86], [0.07, 8.18, 27.93], [5.8, 12.52, 27.77], [4.51, 10.44, 27.96], [0.18, 14.67, 41.18], [1.18, 16.33, 38.5], [5.11, 16.34, 35.92], [5.76, 14.79, 32.95], [0.85, 12.73, 30.41], [3.1, 16.33, 41.18], [4.11, 1.37, 38.5], [2.18, 1.38, 35.92], [3.03, 16.41, 33.23], [3.65, 14.19, 30.5], [0.18, 1.37, 41.18], [1.18, 3.03, 38.5], [5.11, 3.04, 35.92], [0.05, 1.57, 32.49], [1.37, 16.15, 30.56], [3.1, 3.04, 41.18], [4.11, 4.7, 38.5], [2.18, 4.7, 35.92], [3.2, 2.96, 33.44], [3.28, 1.8, 30.39], [0.18, 4.7, 41.18], [1.18, 6.36, 38.5], [5.11, 6.37, 35.92], [0.42, 4.68, 33.28], [1.12, 3.91, 30.3], [3.1, 6.36, 41.18], [4.11, 8.02, 38.5], [2.18, 8.03, 35.92], [3.18, 6.36, 33.47], [4.12, 4.78, 31.01], [0.18, 8.02, 41.18], [1.18, 9.68, 38.5], [5.11, 9.69, 35.92], [0.39, 8.0, 33.37], [2.12, 6.6, 29.52], [3.1, 9.68, 41.18], [4.11, 11.34, 38.5], [2.18, 11.35, 35.92], [3.1, 9.88, 33.4], [4.15, 8.1, 31.15], [0.18, 11.35, 41.18], [1.18, 13.01, 38.5], [5.11, 13.02, 35.92], [0.03, 11.48, 33.16], [1.04, 9.42, 30.62], [3.1, 13.01, 41.18], [4.11, 14.67, 38.5], [2.18, 14.68, 35.92], [2.86, 13.1, 33.35], [3.63, 11.11, 30.45]], "relaxed_positions_A": [[4.31, 1.82, 6.82], [5.43, 4.05, 7.58], [5.42, 8.14, 7.62], [4.11, 6.2, 6.99], [1.46, 8.08, 9.14], [2.95, 1.93, 9.09], [2.93, 6.1, 9.15], [1.48, 4.1, 9.33], [4.37, 6.02, 11.18], [5.83, 8.2, 11.32], [5.84, 4.03, 11.31], [4.35, 2.05, 11.35], [1.46, 3.96, 13.28], [2.93, 6.12, 13.37], [2.93, 1.97, 13.37], [1.46, 8.29, 13.45], [4.39, 1.9, 15.35], [5.85, 4.06, 15.44], [0.0, 8.22, 15.44], [4.39, 6.23, 15.53], [1.46, 8.14, 17.43], [2.93, 2.0, 17.52], [2.93, 6.16, 17.52], [1.46, 4.17, 17.61], [4.39, 6.08, 19.51], [0.0, 8.25, 19.6], [5.85, 4.09, 19.6], [4.39, 2.11, 19.69], [1.46, 4.02, 21.59], [2.93, 6.19, 21.68], [2.93, 2.03, 21.68], [1.46, 0.04, 21.76], [4.36, 1.94, 23.69], [0.01, 4.08, 23.76], [5.84, 8.28, 23.73], [4.41, 6.26, 23.81], [1.44, 8.18, 25.7], [2.91, 2.01, 25.88], [2.9, 6.21, 25.74], [1.46, 4.21, 25.94], [4.21, 6.14, 27.81], [0.09, 16.49, 28.06], [5.72, 4.17, 27.84], [4.46, 2.06, 28.0], [4.31, 10.13, 6.82], [5.43, 12.36, 7.58], [5.42, 16.45, 7.62], [4.11, 14.51, 6.99], [1.46, 16.39, 9.14], [2.95, 10.24, 9.09], [2.93, 14.41, 9.15], [1.48, 12.41, 9.33], [4.37, 14.33, 11.18], [5.83, 16.51, 11.32], [5.84, 12.34, 11.31], [4.35, 10.36, 11.35], [1.46, 12.27, 13.28], [2.93, 14.44, 13.37], [2.93, 10.28, 13.37], [1.46, 16.6, 13.45], [4.39, 10.21, 15.35], [5.85, 12.37, 15.44], [0.0, 16.53, 15.44], [4.39, 14.54, 15.53], [1.46, 16.45, 17.43], [2.93, 10.31, 17.52], [2.93, 14.47, 17.52], [1.46, 12.48, 17.61], [4.39, 14.39, 19.51], [0.0, 16.56, 19.6], [5.85, 12.4, 19.6], [4.39, 10.42, 19.69], [1.46, 12.33, 21.59], [2.93, 14.5, 21.68], [2.93, 10.34, 21.68], [1.46, 8.35, 21.76], [4.38, 10.26, 23.66], [0.01, 12.42, 23.76], [5.84, 16.59, 23.76], [4.4, 14.59, 23.84], [1.42, 16.49, 25.77], [2.94, 10.31, 25.84], [2.92, 14.55, 25.81], [1.54, 12.52, 25.89], [4.29, 14.43, 27.84], [0.08, 8.15, 27.96], [5.81, 12.51, 27.75], [4.54, 10.42, 27.93], [0.31, 14.66, 41.28], [1.31, 16.32, 38.6], [5.24, 16.33, 36.02], [5.75, 14.84, 33.02], [0.77, 12.75, 30.44], [3.23, 16.32, 41.28], [4.24, 1.36, 38.6], [2.31, 1.37, 36.02], [3.04, 16.46, 33.24], [3.66, 14.09, 30.46], [0.31, 1.36, 41.28], [1.31, 3.02, 38.6], [5.24, 3.03, 36.02], [0.04, 1.64, 32.43], [1.41, 16.05, 30.57], [3.23, 3.02, 41.28], [4.24, 4.68, 38.6], [2.31, 4.69, 36.02], [3.21, 2.99, 33.49], [3.17, 1.86, 30.36], [0.31, 4.69, 41.28], [1.31, 6.35, 38.6], [5.24, 6.35, 36.02], [0.41, 4.73, 33.37], [1.11, 4.01, 30.3], [3.23, 6.35, 41.28], [4.24, 8.01, 38.6], [2.31, 8.02, 36.02], [3.23, 6.34, 33.53], [4.13, 4.8, 31.01], [0.31, 8.01, 41.28], [1.31, 9.67, 38.6], [5.24, 9.68, 36.02], [0.5, 7.98, 33.42], [2.15, 6.67, 29.56], [3.23, 9.67, 41.28], [4.24, 11.33, 38.6], [2.31, 11.34, 36.02], [3.19, 9.92, 33.47], [4.14, 8.13, 31.23], [0.31, 11.34, 41.28], [1.31, 12.99, 38.6], [5.24, 13.0, 36.02], [0.1, 11.53, 33.27], [0.96, 9.45, 30.68], [3.23, 13.0, 41.28], [4.24, 14.66, 38.6], [2.31, 14.67, 36.02], [2.99, 13.1, 33.42], [3.53, 11.05, 30.36]], "largest_force_eV_per_A": 0.022}, "notes_on_the_results": {"known_limit": "Against measurements of liquid metals on crystals with a gap, this method's works of separation did worse than predicting no change. They are those of ideal, clean faces, and can be many times the measured ones, above all on diamond, SiC and nitrides. ", "warnings": ["The joined cell has rearranged, moving an atom of In in In by 1.4 Å, and another search could end elsewhere.", "The calculated cell of In differs in shape from its measured one by over 5%, so the fit and the strains may not be the real crystal's."]}, "run_times": ["structure search with the learned potential PET-MAD and D3 (138 atoms): 149 s on 16 vCPUs (Intel Xeon).", "r²SCAN+rVV10 potentials and edges of a bulk crystal in our DFT code (4 atoms): 4 s on 16 vCPUs (AMD EPYC).", "HSE06 band edges of a bulk crystal in our DFT code (4 atoms): 7 s on 16 vCPUs (AMD EPYC).", "r²SCAN+rVV10 relaxation of a slab in our DFT code, 3 runs (50 to 138 atoms): 53 to 602 s each on 16 vCPUs (AMD EPYC, Intel Xeon).", "r²SCAN+rVV10 single point of a slab in our DFT code, 3 runs (50 to 138 atoms): 28 to 307 s each on 16 vCPUs (AMD EPYC, Intel Xeon)."]}